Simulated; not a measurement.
{"formula": "Ca2Pd3Sn", "space_group": "R-3m", "property": "optical response and colour of a metal", "method": {"name": "r²SCAN", "program": "dft", "known_error": "In our tests on 21 metals, its reflectance near 633 nm missed the measured one by 4 percentage points in the median, but by 19 to 28 in copper, TiN and AuAl₂, and in an earlier test by 38 in VN."}, "notes": ["The spectrum is that of independent particles, without local fields or spin–orbit coupling. The free electrons' damping isn't calculated, but taken as 0.1 eV. The transitions between bands are smeared by 0.1 eV, and their lifetimes, which would smooth peaks and dips, are left out.", "A reflectance is a flat surface's at normal incidence, and the colour is that of its mirror reflection in daylight. They and ε are means over polarisations. The film is free-standing and has that mean ε, and the sunlight is AM1.5G. The sphere is far smaller than the wavelength, and a value for a range is a mean over photon energy.", "The lowest plasmon is taken as the first energy at which ε₁ rises through zero with an ε₂ under 2, or under 5 if that zero is sharp. The strongest peak of energy loss can lie far higher. Over 8 eV ε₁ often grazes zero, so the plasmon can be many eV wide, and another zero could have counted. Its energy hasn't been tested against measurement."], "structure": {"cell": {"a": 5.725, "c": 12.854}, "sites": [["Ca", "6c", 0, 0, 0.3725], ["Pd", "9d", 0.5, 0, 0.5], ["Sn", "3a", 0, 0, 0]], "relaxed_in": "r²SCAN", "starting_structure": "a calculated one from the Open Quantum Materials Database"}, "values": {"unscreened_plasma_energy_of_free_electrons_eV": 4.0, "least_unscreened_plasma_energy_over_polarisations_eV": 3.38, "polarisation_of_plasmon_and_onset": "along c", "lowest_plasmon_eV": 8.53, "interband_onset_eV": null, "reflectance_percent": {"450 nm": 51, "550 nm": 65, "633 nm": 68, "650 nm": 68}, "permittivity_at_633_nm": {"ε1": -10, "ε2": 13}, "interband_ε2": {"0.5 eV": 48, "0.75 eV": 53, "1 eV": 59, "1.25 eV": 31, "1.5 eV": 20, "2 eV": 12, "3 eV": 6.6, "5 eV": 6.7}, "plasmonic_quality_−ε1/ε2_at_633_nm": 0.8, "colour_CIELAB": {"L*": 84, "a*": -2, "b*": 13, "C*": 13}, "sunlight_absorbed_by_an_opaque_piece_percent": 36, "daylight_through_a_10_nm_film_percent": 38, "width_of_hyperbolic_range_eV": 0.0, "absorption_of_a_small_sphere_in_water_um2_per_um3": {"400 to 700 nm": 29, "700 to 1350 nm": 4.9}, "mean_interband_ε2_from_800_to_2500_nm": 43}, "ground_state": {"method": "r²SCAN", "program": "dft", "energy_above_hull_meV_per_atom": 0, "magnetic_order": "none"}, "notes_on_the_results": {"notes": ["The free electrons' plasma energy is 4.00 eV (3.4 across c and 5.0 along c). The plasmon is given for light polarised along c, where the crystal conducts best. That polarisation's ε₁ first rises through zero at 0.64 eV, but with an ε₂ of 67 that is too damped to count as a plasmon. The lowest zero that is sharp, or has little loss, is the plasmon at 8.53 eV.", "Up to 8 eV, the mean ε₂ of the transitions between bands has local peaks of 60 at 0.9 eV and 7.0 at 5.1 eV. For light polarised along c, the ε₂ of the transitions between bands is already over 1 at 0.3 eV, the lowest energy that is looked at, so no onset is given. A clear window, in which it stays under 1 just above the plasmon, is looked for only where the plasmon lies under 5 eV.", "At 633 nm, by axis, ε is −5.8 + 16i across c and −20 + 7.4i along c. Depending on the polarisation, it reflects 58% across c and 86% along c, a contrast of 28 points.", "The absorption of a small sphere of it in water has no strong, clear peak between 0.5 and 5 eV, but rises to 62 μm² per μm³ by 5 eV. The sphere's plasmon needs ε₁ near −3.5 and a small ε₂.", "From 7.01 eV to 8 eV, the highest that is looked at, ε₁ is negative for one polarisation and positive for another, and that is the widest of several such stretches. But to count as hyperbolic it has to be larger in size than ε₂ in both, and no such range is 0.05 eV wide. Within that stretch it comes nearest at 7.52 eV, where ε is 0.99 + 2.7i across c and −1.3 + 3.5i along c."]}, "run_times": {"this_property": ["r²SCAN single point with independent-particle optics (6 atoms, 8×8×8 k-mesh, 61 empty bands): 15 min on 4 vCPUs (AMD EPYC)."]}}